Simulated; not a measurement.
{"formula": "Ti2Pt2SnSi", "space_group": "Pm", "property": "point defect", "of": {"defect": "C on Si's site", "site": ["Si", "1a", 0.2455, 0, 0.243]}, "method": {"name": "DD-RSH-CAM supercell at one k-point, with the atoms held where r²SCAN left them after a search in PBEsol, and corrected for its size", "program": "Our DFT code for the hybrid's energies, with VASP 6.6.1 for the search and the defect's orbitals, our DFT code for the band gap and the permittivities, and pydefect 0.10.1 for the correction", "known_error": "This sort of defect wasn't checked systematically, but donors' levels deeper than 0.1 eV were 0.4 eV from measured ones on average, and anion vacancies' 0.2 eV. Those checks against measurement, and any on this hybrid's levels in the notes, took its energies from VASP, and weren't repeated with our DFT code's, which are used here."}, "notes": ["An electron that might trap itself beside it wasn't sought. Only the nearest neighbours are listed, so longer bonds may be left out.", "The remaining notes are on the crystal's structure and ground state.", "In an intermetallic compound, boride, carbide or silicide of a transition metal, the gap in r²SCAN can be too wide as well as too narrow.", "With spin–orbit coupling a gap in r²SCAN is usually too narrow, so it needn't be nearer the real one than the gap without."], "caution": "Some of these results are doubtful; see the notes after them.", "structure": {"cell": {"a": 10.441, "b": 4.257, "c": 10.469, "beta": 109.44}, "sites": [["Ti", "1a", 0, 0, 0], ["Ti", "1a", 0.2426, 0, 0.7536], ["Ti", "1a", 0.4903, 0, 0.4848], ["Ti", "1a", 0.751, 0, 0.2467], ["Ti", "1b", 0.1201, 0.5, 0.3632], ["Ti", "1b", 0.3687, 0.5, 0.1199], ["Ti", "1b", 0.627, 0.5, 0.8765], ["Ti", "1b", 0.8658, 0.5, 0.6202], ["Pt", "1a", 0.239, 0, 0.9987], ["Pt", "1a", 0.4962, 0, 0.7466], ["Pt", "1a", 0.7326, 0, 0.4838], ["Pt", "1a", 0.9999, 0, 0.2391], ["Pt", "1b", 0.1178, 0.5, 0.6361], ["Pt", "1b", 0.3673, 0.5, 0.357], ["Pt", "1b", 0.635, 0.5, 0.1321], ["Pt", "1b", 0.882, 0.5, 0.8826], ["Sn", "1a", 0.4977, 0, -0.0001], ["Sn", "1a", 0.7478, 0, 0.7452], ["Sn", "1a", 0.9951, 0, 0.4955], ["Sn", "1b", 0.3669, 0.5, 0.6165], ["Si", "1a", 0.2455, 0, 0.243], ["Si", "1b", 0.1203, 0.5, 0.8757], ["Si", "1b", 0.619, 0.5, 0.3671], ["Si", "1b", 0.875, 0.5, 0.1223]], "relaxed_in": "r²SCAN", "starting_structure": "a calculated one from the Open Quantum Materials Database"}, "values": {"host_band_gap_eV": 1.22, "stable_charges": [0, -1, -2, -3], "further_charges_may_be_stable": true, "transition_levels": [{"charges": "0/-1", "above_valence_band_eV": 0.63, "below_conduction_band_eV": 0.59}, {"charges": "-1/-2", "above_valence_band_eV": 0.65, "below_conduction_band_eV": 0.57}, {"charges": "-2/-3", "above_valence_band_eV": 0.94, "below_conduction_band_eV": 0.28}]}, "ground_state": {"method": "r²SCAN", "program": "our DFT code", "energy_above_hull_meV_per_atom": 27, "magnetic_order": "none"}, "notes_on_the_results": {"notes": ["Charges from +2 to −4 were calculated, in a supercell of 72 atoms whose images lie 10.4 Å apart. There, at one mean-value k-point, away from Γ, VASP relaxed 31 defect structures with PBEsol, and then, with r²SCAN, the best at each charge that the defect held. A relaxation stops, often at its first step in the second functional, once it is predicted to gain under 4 meV more in the first or 8 meV in the second, and that gain is counted. One that runs out of steps may have up to 50 meV left. The size correction (after Kumagai and Oba) uses a static permittivity of 23. Of three sites it is on the one that is lowest at a charge of 0, by 0.05 and 0.12 eV in PBEsol. Its other charges were started only there, and on another site its levels may differ. Of the four sites that Si has, only three were calculated.", "VASP then ran DD-RSH-CAM on seven of the defect's structures and on the perfect cell, with the atoms held. Those are the states that were stable in r²SCAN or might become so, and the hybrid hasn't tested any other charge. The valence-band top is the perfect cell's highest level, moved by r²SCAN's step from its k-point to the true top, and the gap of 1.2 eV is DD-RSH-CAM's by our DFT code. These values leave out spin–orbit coupling, which narrows the ground state's gap by 0.12 eV. DD-RSH-CAM's share of exact exchange falls from 100% at short range to 6% at long range, which is the inverse of the crystal's electronic permittivity, and is half way between at 0.3 Å. Where a band edge is made of d levels whose shell isn't full, DD-RSH-CAM's gap can be far too wide: by 1 to 3 eV in the monoxides from MnO to NiO (Liu et al., 2020, J. Phys.: Condens. Matter 32, 015502). In our tests it is 0.7 eV too wide in TiO₂, whose shell is empty, and in LiCoO₂, whose cobalt has no moment, it is 6.5 eV where HSE06 gives 4.2. Our DFT code then ran each of VASP's DD-RSH-CAM supercells again, with its own PAW files, starting from VASP's spins, and sought no other spin. The hybrid's energies and forces, the potentials for its size corrections and the perfect cell's levels are all our DFT code's. VASP's runs give only the shapes and heights of the defect's orbitals, which decide whether a state counts, and the atoms' shares of the spin.", "A charge of −4 isn't counted, since its last carriers may belong to the host, and stay near the defect only in so small a cell. But it may be a real state of the defect.", "As the Fermi level rises through the gap, the defect's charge seems to go from 0 to −1, then −2, then −3, then −4. (0/−1) lies 0.63 eV above the valence-band top and 0.59 eV below the conduction-band bottom. (−1/−2) lies 0.65 eV above the valence-band top and 0.57 eV below the conduction-band bottom. (−2/−3) lies 0.94 eV above the valence-band top and 0.28 eV below the conduction-band bottom. (−3/−4) isn't settled, and came out 1.07 eV above the valence-band top and 0.15 eV below the conduction-band bottom. No positive state was found to be stable in the gap (though the crossing (+1/0) lies only 0.17 eV inside the valence band).", "Counting from the valence-band top, the study from r²SCAN's energies, in HSE06's gap of 1.4 eV, has (0/−2) at 0.96 eV; (−2/−3) at 1.13 eV. That puts (0/−2) 0.47 eV and (−2/−3) 0.30 eV below HSE06's conduction-band bottom.", "At a charge of 0, it has 4 Pt at 2.46 to 2.56 Å and 6 Ti at 2.88 to 2.96 Å, where Si had 4 Pt at 2.54 to 2.56 Å and 6 Ti at 2.94 to 2.99 Å. At a charge of −1, with one unpaired electron and 76% of the atoms' spin on five Ti, it has 3 Ti at 2.04 to 2.44 Å and 3 Pt at 2.22 to 2.68 Å, where Si had 4 Pt at 2.54 to 2.56 Å and 6 Ti at 2.94 to 2.99 Å (of which 3 Ti are now 3.63 to 3.83 Å away and 1 Pt is now 3.76 Å away), and lies 1.1 Å off the site. At a charge of −2, it has 3 Ti at 2.01 to 2.42 Å and 3 Pt at 2.24 to 2.68 Å, where Si had 4 Pt at 2.54 to 2.56 Å and 6 Ti at 2.94 to 2.99 Å (of which 3 Ti are now 3.66 to 3.83 Å away and 1 Pt is now 3.85 Å away), and lies 1.2 Å off the site. At a charge of −3, with one unpaired electron and 72% of the atoms' spin on four Ti, it has 3 Ti at 2.03 to 2.20 Å and 2 Pt at 2.24 to 2.44 Å, where Si had 4 Pt at 2.54 to 2.56 Å and 6 Ti at 2.94 to 2.99 Å (of which 3 Ti are now 3.66 to 3.95 Å away and 2 Pt are now 3.08 to 3.88 Å away), and lies 1.2 Å off the site, and one Ti atom has moved 0.7 Å towards the defect's site. At a charge of −4, it has 3 Ti at 2.03 to 2.20 Å and 2 Pt at 2.23 to 2.41 Å, where Si had 4 Pt at 2.54 to 2.56 Å and 6 Ti at 2.94 to 2.99 Å (of which 3 Ti are now 3.66 to 4.01 Å away and 2 Pt are now 3.20 to 3.91 Å away), and lies 1.3 Å off the site, and one Ti atom has moved 0.8 Å towards the defect's site.", "That near the conduction-band bottom, and at so high a charge, (−2/−3) and (−3/−4) may not lie in the gap at all, given the error of the correction for the cell's size.", "The charge −1 is stable by only 0.01 eV, which is within this method's error, so it may not be stable at all.", "The remaining notes are on the crystal's structure and ground state.", "The ground state's band edges weren't searched for again with spin–orbit coupling, so its gap with that may be too wide."]}, "run_times": {"this_property": ["Our DFT code, r²SCAN DFPT permittivity and Born charges with their ground state (24 atoms, 60 k-points, further k-points of its own for the field's response): 2.5 min on 16 vCPUs (AMD EPYC).", "Our DFT code, RPA@r²SCAN dielectric matrix at one q-point with its ground state (24 atoms, 2 k-points, 1,830 empty bands, 150 eV screening cutoff): 63 s on 16 vCPUs (AMD EPYC).", "Our DFT code, DD-RSH-CAM single point (24 atoms, 48 k-points): 4.5 min on 32 vCPUs (Intel Xeon).", "Our DFT code, DD-RSH-CAM's screened stand-in single point with band energies (24 atoms, 48 k-points, bands at 1 k-point): 6.2 min on 32 vCPUs (AMD EPYC).", "Our DFT code, r²SCAN single point (24 atoms, 24 k-points): 27 s on 4 vCPUs (AMD EPYC).", "Our DFT code, HSE06 single point with band energies (24 atoms, 48 k-points, bands at 1 k-point): 5.6 min on 32 vCPUs (Intel Xeon).", "Our DFT code, r²SCAN single point with band energies (24 atoms, 48 k-points, bands at 4 k-points): 14 s on 16 vCPUs (AMD EPYC).", "Our DFT code, r²SCAN DFPT Γ-point phonons, permittivity and Born charges with their ground state (24 atoms, 60 k-points, further k-points of its own for the field's response): 6.5 min on 16 vCPUs (AMD EPYC).", "pydefect, finite-size charge corrections, 45 runs: 2 to 5 s each on 4 vCPUs, summing to 1.7 min.", "Our DFT code, DD-RSH-CAM single point of a supercell, 8 runs (72 atoms, 1 k-point): from 3.7 min to 11 min (spin-polarised) on 4 vCPUs (Intel Xeon), summing to 60 min.", "Its runs, timed or not, include those on the perfect crystal, and the semilocal search for the defect's structures."]}}